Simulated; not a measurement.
{"formula": "Cu2Ga2Se3S", "space_group": "C2", "property": "point defect", "of": {"defect": "Si on Ga's site"}, "method": {"name": "r²SCAN supercell at one k-point, searched from several starting structures in PBEsol, corrected for its size, and set against HSE06's band edges", "program": "VASP 6.6.1, with our DFT code for the band edges and the permittivity, and pydefect 0.10.1 for the correction", "known_error": "Twenty donors' levels were 0.15 eV from measured ones on average, but the seven deeper than 0.1 eV were 0.4 off and the worst 1.4; formation energies were 0.5 eV off for Schottky and Frenkel pairs, nearly all in halides, and a like calculation of neutral oxygen vacancies was 0.8 eV off."}, "notes": ["Charges from +1 to −1 were calculated, in a supercell of 48 atoms whose images lie 10.3 Å apart. There, at one mean-value k-point, away from Γ, VASP relaxed nine defect structures with PBEsol, and then, with r²SCAN, the best at each charge that the defect held. A relaxation stops, often at its first step in the second functional, once it is predicted to gain under 4 meV more in the first or 8 meV in the second, and that gain is counted. One that runs out of steps may have up to 50 meV left. The size correction (after Kumagai and Oba) uses a static permittivity of 11.0 to 11.8 by axis.", "Only the nearest neighbours are listed, so longer bonds may be left out.", "The remaining notes are on the crystal's structure and ground state.", "r²SCAN puts Cu's and Ag's filled d levels too high, so such a compound's gap is typically 0.6 to 1.1 eV too narrow, and can close."], "structure": {"cell": {"a": 12.236, "b": 5.542, "c": 5.526, "beta": 116.53}, "sites": [["Cu", "4c", 0.1177, 0, 0.8518], ["Ga", "4c", 0.1232, 0.4804, 0.3787], ["Se", "2a", 0, 0.7396, 0], ["Se", "4c", 0.2502, 0.735, 0.7568], ["S", "2b", 0, 0.2409, 0.5]], "relaxed_in": "r²SCAN", "starting_structure": "a calculated one from the Open Quantum Materials Database"}, "values": {"host_band_gap_eV": 1.54, "stable_charges": [1, 0], "transition_levels": [{"charges": "+1/0", "above_valence_band_eV": 1.52, "below_conduction_band_eV": 0.01, "kind": "shallow donor"}], "formation_energy_with_fermi_level_at_valence_band_top_eV": {"+1": -0.05, "0": 1.47, "-1": 3.29}, "formation_energy_with_fermi_level_in_mid_gap_eV": 0.72, "growth_for_these_energies": {"favours_the_defect": "most", "chemical_potentials_from_elements_at_0_K_eV": {"Si": -0.28, "Ga": -0.82}, "in_equilibrium_with": ["solid CuGaSe₂ from the Materials Project", "solid Cu₄Si from our own calculations", "solid SiS₂ from the Materials Project", "solid Cu₅Si₂S₇ (structure by analogy)"]}}, "ground_state": {"method": "r²SCAN", "program": "our DFT code", "energy_above_hull_meV_per_atom": 4, "magnetic_order": "none"}, "notes_on_the_results": {"notes": ["Aligned by the mean electrostatic potential, HSE06's valence-band top lies 0.61 eV below r²SCAN's, and its conduction-band bottom 0.20 eV above r²SCAN's, whose gap is 0.73 eV with the supercell's settings. Unless it is said below, a deep level stays put while those edges move, so its depth changes by that edge's shift.", "The level (+1/0) is shallow: no deeper state of its electron was found by a search that began in PBEsol, and a hydrogen-like model with a calculated band mass of 0.13 free-electron masses binds it by roughly 0.013 eV. No negative state was found to be stable in the gap (though the crossing (+1/−1) lies only 0.13 eV inside the conduction band).", "At a charge of +1, it has 1 S at 2.19 Å and 3 Se at 2.33 Å, where Ga had 1 S at 2.32 Å and 3 Se at 2.42 Å.", "At a charge of −1 it or the atoms near it can rearrange, but the best such structure that was found misses being stable by 0.28 eV where it comes nearest: it has 1 S at 2.37 Å, 2 Se at 2.44 Å and 2 Cu at 2.58 to 2.64 Å, where Ga had 1 S at 2.32 Å and 3 Se at 2.42 Å (of which 1 Se is now 3.78 Å away), and lies 1.5 Å off the site.", "These energies put the crystal 4 meV per atom above its competing phases of other formulas, which is within the functional's error, so it is taken as level with them, which narrows the chemical potentials' range or fixes them.", "With the Fermi level less than 0.05 eV above the valence-band top its energy is below zero, so it would form until it had pushed the Fermi level back."]}, "run_times": {"this_property": ["Our DFT code, r²SCAN single point (8 atoms, 60 k-points): 14 s on 4 vCPUs (AMD EPYC).", "Our DFT code, HSE06 single point (8 atoms, 5×5×5 k-mesh): 1.7 min on 16 vCPUs (AMD EPYC).", "Our DFT code, r²SCAN single point with band energies (8 atoms, 135 k-points, bands at 4 k-points): 16 s on 4 vCPUs (AMD EPYC).", "Our DFT code, r²SCAN DFPT Γ-point phonons, permittivity and Born charges with their ground state (8 atoms, 245 k-points, further k-points of its own for the field's response): 2.4 min on 16 vCPUs (AMD EPYC).", "pydefect, finite-size charge corrections, 9 runs: 1 to 3 s each on 4 vCPUs (AMD EPYC), summing to 18 s.", "Its runs, timed or not, include those on the perfect crystal, and any on an element, but not those behind its hull of competing phases."]}}